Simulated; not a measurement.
{"formula": "Cs3NaCr2Br9", "space_group": "P-3m1", "property": "refractive index and optical absorption", "method": {"name": "r²SCAN+U+rVV10 by independent particles, moved to HSE06's gap, without excitons, local fields, phonons or spin–orbit coupling", "program": "dft", "known_error": "We have no test on magnets, and in our tests on 54 other crystals with direct gaps over 1.2 eV, it missed the refractive index measured below the gap by 3% on average."}, "notes": ["HSE06 can hold up moments and open a false gap in a compound that is really a metal, as many with one d electron or a mixed valence are.", "The onsets share the error of HSE06's gap. In our tests on 44 magnetic insulators of 3d metals, HSE06 missed the measured gap, mostly an edge of absorption, by 0.7 eV on average, and was usually too wide.", "The remaining notes are on the crystal's structure and ground state.", "In our tests on five chlorides and bromides, the gap in r²SCAN with a U was up to 1.5 eV too narrow.", "r²SCAN+U+rVV10 can choose the wrong magnetic order, or give one to a crystal that really has none."], "caution": "Some of these results are doubtful; see the notes after them.", "structure": {"cell": {"a": 7.563, "c": 9.327}, "sites": [["Cs", "1a", 0, 0, 0], ["Cs", "2d", "1/3", "2/3", 0.3389], ["Na", "1b", 0, 0, 0.5], ["Cr", "2d", "1/3", "2/3", 0.836], ["Br", "3e", 0.5, 0, 0], ["Br", "6i", 0.1741, 0.8259, 0.6825]], "relaxed_in": "r²SCAN+U+rVV10 (U = 1 eV on Cr)", "starting_structure": "a calculated one from the Alexandria database"}, "values": {"refractive_index_at_long_wavelengths": 2.89, "electronic_permittivity": 8.33, "refractive_index_at_589_nm": 2.04, "refractive_index_at_589_nm_by_polarisation": {"across c": 2.1, "along c": 1.93}, "birefringence_at_long_wavelengths": 1.64, "birefringence_at_589_nm": 1.023, "abbe_number": null, "onset_of_direct_absorption_at_1_per_μm_eV": 0.42, "onset_above_band_gap_eV": 0.02, "onset_of_direct_absorption_at_10_per_μm_eV": 0.56, "direct_absorption_at_589_nm_per_μm": 5.4, "efficiency_of_an_ideal_solar_cell_0.5_μm_thick_by_direct_absorption_percent": 9.4}, "ground_state": {"method": "r²SCAN+U+rVV10", "program": "dft", "energy_above_hull_meV_per_atom": 28, "magnetic_order": "ferromagnetic", "kind_of_order_is_decided_in_this_method": false}, "notes_on_the_results": {"notes": ["Every transition is moved up by 0.20 eV, which makes the least direct gap 0.40 eV, as in HSE06. That is also its band gap.", "The transition across r²SCAN+U+rVV10's least direct gap, at L, is weak: its Kane energy 2|p|²/m is 0.70 eV, as a mean over polarisations (0.76 across c and 0.57 along c). No transition at that point up to 3.0 eV higher has a mean Kane energy of 1 eV.", "Some polarisation reaches 1 per μm at 0.40 eV, and at 0.56 eV all of them do, a spread of 0.16 eV.", "Up to 7 eV, the mean ε₂, smoothed by 0.1 eV, has peaks of 9.5 at 0.6 eV, 2.5 at 1.3 eV, 1.3 at 2.3 eV and 2.8 at 5.2 eV.", "Light of 589 nm lies above the direct gap, so the index there is the real part of a complex one, which we haven't tested and which can change fast with the wavelength. The mean index doesn't rise from 656 nm to 486, where it is 1.84 and 1.78, so it has no Abbe number.", "Sunlight (AM1.5G) offers 67.0 mA/cm² above the band gap of 0.40 eV, of which a film 500 nm thick on a mirror, with no reflection at its front, absorbs 65.6. With only the radiative loss of a perfect absorber with that gap, a film's efficiency would be 9.4%. That is as uncertain as the absorption near the edge.", "The shift exceeds the gap that it corrects, so the strength of the absorption near the edge is uncertain. Where that absorption is strong, the index is uncertain too, even at long wavelengths. In a magnet one shift for all transitions is crude, and those within an ion's own shell, which colour many such crystals, are missing. Its magnetic order, with its orbitals, has less symmetry than the given structure, and so adds to any difference between polarisations. Domains, or warmth, would average that part out.", "The order of its spins splits polarisations that the given structure makes alike, so the spread of the onsets is unsure, and the birefringence may owe something to that order.", "The remaining notes are on the crystal's structure and ground state.", "The magnetic order is undecided, since an order that lay near or below parallel spins in rougher runs has no final run on this structure.", "A distortion to a lower symmetry strains the crystal by up to 0.9% and shifts atoms by up to 0.05 Å, which is averaged out in the structure that is given."]}, "run_times": {"this_property": ["HSE06 single point with band energies, 3 runs (15 atoms, 18 k-points, spin-polarised): from 72 s (bands at 7 k-points) to 1.8 min (bands at 11 k-points) on 16 vCPUs (Intel Xeon), summing to 4.5 min.", "PBEsol+U single point, 2 runs (15 atoms, 8 k-points, spin-polarised): 12 to 16 s each on 4 vCPUs (Intel Xeon).", "PBEsol+U search for the lowest filling of the orbitals (15 atoms, 8 k-points, spin-polarised, light settings): 51 s on 4 vCPUs (Intel Xeon).", "r²SCAN+U+rVV10 single point with independent-particle optics, 2 runs (15 atoms, 100 k-points, spin-polarised): 64 s (1 k-point for the optics, 30 empty bands) and 25 min (91 empty bands, k·p interpolation between the k-points) on 16 vCPUs (Intel Xeon).", "Together these used 8.2 vCPU-hours."]}}